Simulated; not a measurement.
{"formula": "FrAlF4·2H2O", "space_group": "C2/c", "property": "spin–orbit splittings at the band edges", "method": {"name": "r²SCAN with spin–orbit coupling", "program": "dft", "known_error": "In our tests on 11 semiconductors with no atom heavier than tellurium, r²SCAN's split-off energies were typically 5% under the measured ones (in Carrier and Wei, arXiv:cond-mat/0403409), while its gaps are usually too narrow, and its spin splittings have had only one test against measurement (Sakano et al., arXiv:1205.3005)."}, "notes": ["The bands, and so the gap, were made self-consistent with spin–orbit coupling, with no atom moved.", "The crystal has an inversion, which with time reversal keeps every level twofold, so no band's spins are split.", "Coordinates of k are in the reciprocal axes of the conventional cell.", "The remaining notes are on the crystal's structure and ground state.", "Nearly all the compounds of Fr from which the hull is built are copies of like elements' compounds, so a missing competing phase is likelier than usual.", "The gap in r²SCAN is typically 20 to 30% too narrow, by our tests."], "structure": {"cell": {"a": 11.437, "b": 6.852, "c": 8.857, "beta": 123.1}, "sites": [["Fr", "4e", 0, 0.2277, 0.25], ["Al", "4c", 0.25, 0.25, 0], ["O", "8f", 0.1449, 0.3391, 0.753], ["H", "8f", 0.0567, 0.2729, 0.6645], ["H", "8f", 0.1827, 0.4075, 0.6901], ["F", "8f", 0.0904, 0.1686, 0.9709], ["F", "8f", 0.2274, 0.4875, 0.0701]], "relaxed_in": "r²SCAN", "starting_structure": "a guess, made by putting other elements into another crystal's structure, with its cell estimated from like compounds, by learned potentials and a fit to DFT's volumes"}, "values": {"r²SCAN_gap_without_the_coupling_eV": 6.98, "r²SCAN_gap_with_the_coupling_eV": 6.92, "valence_top_at": "zone-boundary point k = (1, 0, 0)", "conduction_bottom_at": "Γ", "valence_spin_splitting_meV": 0, "valence_spin_splitting_coefficient_α_eV_Å": 0, "conduction_spin_splitting_meV": 0, "conduction_spin_splitting_coefficient_α_eV_Å": 0}, "ground_state": {"method": "r²SCAN", "program": "dft", "energy_above_hull_meV_per_atom": 0, "magnetic_order": "none"}, "notes_on_the_results": {"notes": ["Without the coupling, neither edge is a threefold level that lies clear of the other bands, so no split-off energy is given."]}, "run_times": {"this_property": ["r²SCAN+SOC single point with band energies (24 atoms, 36 k-points, with a search for the band edges over many further k-points): 2.8 min on 16 vCPUs (AMD EPYC)."]}}